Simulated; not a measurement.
{"formula": "LaNiSb2", "space_group": "P4/nmm", "property": "orbital make-up of the electronic states", "method": {"name": "r²SCAN, with Löwdin's projections of the states", "program": "our DFT code", "known_error": "In our tests on 61 crystals, our DFT code and VASP agreed within 0.05 eV on a centre and 1 point on a share nine times in ten, but another choice of orbitals often changes a share by 10 to 60% of itself, and typically moves a centre by 0.1 eV, or by 0.3 for an early metal's d and 0.7 for a metal's p."}, "notes": ["Our DFT code projects the states on free atoms' orbitals, made orthogonal by Löwdin's method, and our own script averages over energy, so counts and shares are approximate.", "A shell's centre is the mean energy of the middle 80% of its filled states, over all its element's atoms, and its marks are the means around their 10% and 90% points. Its count includes its share of the bonds, so a formally empty shell has one too.", "Energies are from the Fermi level, and states are counted down to −12 eV, or −17 for La 5d, Sb 5s and Sb 5p. A shell may have gaps between its marks, so its centre is a mean and needn't be a level. Weight in a distant band can pull a mark far out, and the centre too.", "Densities of states are of both spins, and are converged to about 5%, except beside narrow peaks and in dips. Those at the Fermi level are averaged over about 0.1 eV, so beside a steep edge they take in its tail.", "The rest of the states lies in shells that aren't named, such as most elements' outer s, or in no orbital, as between the atoms. Most metals' empty p shells aren't projected on, so their neighbours' counts and shares take in part of that weight.", "The d shell of La is wide enough to take in part of the neighbours' states, so its weight in the filled states and at the Fermi level can be too high.", "The f shell of La is empty in the free atom, so its count is mixed in from other states, and its weight in the filled states and at the Fermi level depends much on the projection.", "These states are calculated without spin–orbit coupling, which would split Sb 5p."], "values": {"filled_shells": {"La 5d": {"electrons_per_atom": 2.2, "centre_eV": -2.57, "lower_mark_eV": null, "upper_mark_eV": -0.4}, "La 4f": {"electrons_per_atom": 0.2, "centre_eV": -1.66, "lower_mark_eV": -4.9, "upper_mark_eV": -0.2}, "Ni 3d": {"electrons_per_atom": 9.0, "centre_eV": -1.7, "lower_mark_eV": -3.2, "upper_mark_eV": -0.6}, "Sb 5s": {"electrons_per_atom": 1.6, "centre_eV": -9.49, "lower_mark_eV": -10.8, "upper_mark_eV": -5.5}, "Sb 5p": {"electrons_per_atom": 3.5, "centre_eV": -2.93, "lower_mark_eV": -5.2, "upper_mark_eV": -0.9}}, "states_at_the_fermi_level_per_eV_per_atom": 0.66, "mean_states_per_eV_per_atom_in_ranges_from_the_fermi_level": {"−1.5 to 0 eV": 1.01, "−0.3 to 0 eV": 0.71, "0 to 0.3 eV": 0.44, "0 to 1.5 eV": 0.36}, "shares_at_the_fermi_level_percent": {"Ni 3d": 37, "Sb 5p": 31, "La 5d": 22, "La 4f": 4, "Sb 5s": 2, "the rest": 4}, "states_at_the_fermi_level_per_eV_per_atom_of_its_element": {"La 5d": 0.58, "La 4f": 0.12, "Ni 3d": 0.98, "Sb 5s": 0.027, "Sb 5p": 0.42}}, "structure": {"origin_choice": 2, "cell": {"a": 4.422, "c": 10.087}, "sites": [["La", "2c", 0.25, 0.25, 0.2426], ["Ni", "2a", 0.75, 0.25, 0], ["Sb", "2b", 0.75, 0.25, 0.5], ["Sb", "2c", 0.25, 0.25, 0.8764]], "relaxed_in": "r²SCAN", "starting_structure": "a calculated one from the Materials Project"}, "ground_state": {"method": "r²SCAN", "program": "our DFT code", "energy_above_hull_meV_per_atom": 43, "magnetic_order": "none"}, "notes_on_the_results": {"notes": ["Part of La 5d lies far down, among the s bands, which pull its lower mark down to −8.1 eV, so that isn't given as a value.", "Within 1.5 eV of the Fermi level the density of states, per eV and atom and averaged over about 0.1 eV, is highest (2.54) at the lower end of that range. Within 1.5 eV of the Fermi level it is lowest (0.22) at +1.25 eV."]}, "run_times": {"this_property": ["Our DFT code, r²SCAN single point with density of states (8 atoms, 256 k-points, 1,575-point k-mesh for the density of states): 18 s on 16 vCPUs (AMD EPYC)."]}}